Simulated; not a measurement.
{"subject": "Diffusion of one Au adatom at an A step (with a square microfacet) of Pd(111)", "series": ["Adatoms at an A step (with a square microfacet) of Pd(111), in which the adatom changes", "Au adatoms at an A step (with a square microfacet) of metals' close-packed faces, in which the substrate's metal changes"], "substrate": "The cell has Pd₈₀ and one adatom, in 10.96 × 11.30 Å at 90°, and is 24.4 Å high. It was cut from the fcc crystal (a = 3.875 Å in PBEsol), with close-packed rows along x, and its lowest 40 atoms are held. The slab is the vicinal (3 2 2) face, whose straight steps have no kinks and lie only four or five rows apart. The clean slab was relaxed in each semilocal method, also from one random shake, which found nothing lower by over 0.02 eV. No other reconstruction was tried, whatever the real face does.", "method": {"PBEsol": "Plane-wave PAW in the DFT code, with a cutoff of 420 eV (the middle of a smooth one), 3 × 3 k-points centred on Γ, Gaussian smearing of 0.15 eV extrapolated to zero, and a dipole correction. Sites and saddles were run without spin, unless a test of each found a lower magnetic state. Each site and saddle is converged to 0.03 eV/Å on DFT's own forces, and each saddle's DFT curvature along its path is negative or nearly zero, unless a doubt says otherwise. Forces had an SCF tolerance of 1e-6 eV an atom, which is looser than the default. Each energy had the default, and the program's search for lower electronic states. In a magnetic slab that search keeps the order of the slab's moments.", "r²SCAN+rVV10": "Converged in the same way at its own lattice constant (+0.4%), with a cutoff of 450 eV. Its points began at PBEsol's, and it had no search of its own for other sites or paths.", "RPBE": "Converged in the same way at its own lattice constant (+2.7%), with a cutoff of 420 eV. Its points began at PBEsol's, and it had no search of its own for other sites or paths.", "search": "The learned potential PET-MAD-S v1.6.0, corrected to this case's 27 PBEsol points, proposed the structures. From 19 unlike places it found 6 sites and traced 5 paths between sites, and 3 exchanges with one surface atom, of which DFT followed the lowest if it came within about 0.6 eV of the hops. Every energy here is DFT's, but which sites a saddle joins, and the stability of each point in other directions, rest on that corrected potential.", "left_out": "The energies have no zero-point or thermal part, and no spin–orbit coupling. The cell is neutral, and the surface has no defects but those named."}, "known_errors": ["Against 5 measured barriers along steps, r²SCAN+rVV10's median error is 35% (0.27 eV), and against 10 measured Ehrlich–Schwoebel barriers it is 0.15 eV (120% of their mean size), with 0.68 eV the worst. PBEsol's are 39% and 136%, and RPBE's 30% and 98%. Always guessing the median measured value would err by 18% and 0.05 eV (44%), so both miss our marks. It was noticed afterwards that one measured descent probably counts from a trap at the step's brink. Counted so, r²SCAN+rVV10's median error falls to 0.10 eV (85%), which still misses. Real steps have kinks, at which descent can be easier. On flat faces, mostly of metals, r²SCAN+rVV10's barriers have a median error of 26% against 87 measurements, which misses our mark of 20%.", "Against 26 measured adsorption energies of metal atoms, nearly all on metals, r²SCAN+rVV10's median error is 26% (0.53 eV; always guessing the measured median gives 15%), and it binds too strongly in 21. That misses our mark of 10%.", "A harder search from other starts, begun on another potential, was made for 7 random cases of this sort (1 slower one had not ended, and may do worse). It changed none of 27 barriers by over 0.03 eV, and 1 more had a value in only one of the searches. Rearranged structures are only met by chance, and it met one over 0.1 eV below the usual search's lowest in none of those cases.", "In 4 random cases at steps, one more layer with a finer k-mesh and more vacuum changed barriers by a mean of 0.02 eV (4% of their mean size) and at most 0.05 eV, and adsorption energies by a mean of 0.01 eV (1% or less of their mean size) and at most 0.01 eV. It changed one case's Ehrlich–Schwoebel barriers by more, from +0.09 to -0.06 eV by a hop, and from -0.07 to -0.16 by exchange. Wider terraces weren't tried. "], "meanings": "An adsorption energy is from the clean slab and the free atom, and is negative where the atom binds. The terrace's hop runs along the step, between the first and second rows behind the edge's own. A barrier for descending counts from the lowest site at the brink, or from the terrace's if the brink has none. An Ehrlich–Schwoebel barrier is the descent's saddle less that of the terrace's hop. In an exchange the adatom takes the place of an atom of the edge, and pushes it out to the step's foot. Exchange on the terrace and along the foot isn't covered, though on some (100) faces it is the terrace's easier move.", "doubts": ["Some of these results are doubtful; see the notes after them."], "energies_eV": {"barrier for hopping on the terrace": {"PBEsol": 0.127, "r²SCAN+rVV10": 0.129, "RPBE": 0.104}, "barrier for hopping along the step's foot": {"PBEsol": 0.441, "r²SCAN+rVV10": 0.392, "RPBE": 0.333}, "barrier for descending by a hop": {"PBEsol": 0.406, "r²SCAN+rVV10": 0.444, "RPBE": 0.28}, "Ehrlich–Schwoebel barrier, by a hop": {"PBEsol": 0.215, "r²SCAN+rVV10": 0.297, "RPBE": 0.13}, "barrier for descending by exchange": {"PBEsol": 0.523, "r²SCAN+rVV10": 0.488, "RPBE": 0.488}, "Ehrlich–Schwoebel barrier, by exchange": {"PBEsol": 0.332, "r²SCAN+rVV10": 0.341, "RPBE": 0.338}, "energy at the step's foot, from the terrace": {"PBEsol": -0.8, "r²SCAN+rVV10": -0.772, "RPBE": -0.542}, "adsorption energy at the step's foot": {"PBEsol": -3.9, "r²SCAN+rVV10": -3.993, "RPBE": -2.731}}, "agreement_between_methods": ["The barrier for hopping along the step's foot spans 0.108 eV among these 3 methods, or 28% of their mean size.", "The adsorption energy at the step's foot spans 1.262 eV among these 3 methods, or 36% of their mean size.", "Of descent by a hop and descent by exchange, descent by a hop is lower in PBEsol, r²SCAN+rVV10 and RPBE.", "They agree on the sign of each energy that more than one of them gives."], "rates_per_second": {"about": "At 25, 100, 250 and 400 °C, for crossing one copy of that saddle from the site that its barrier counts from, by transition-state theory with no tunnelling or recrossing. Every method takes PBEsol's prefactors, which treat the adatom alone, on a held slab, as a quantum harmonic oscillator. The prefactors haven't been checked against measurements, and an error of 0.1 eV in a barrier changes a rate 49-fold at 25 °C and 5.6-fold at 400 °C.", "hopping on the terrace": {"prefactor": "1.3e12, 1.3e12, 1.3e12, 1.3e12 (from vibrations of 1.6, 1.7 and 3.6 THz at the site, and 2.1 and 3.6 THz across the saddle)", "note": "The barrier is under 3 kT from 250 °C in PBEsol, r²SCAN+rVV10 and RPBE. The motion is then no longer by separate hops, and the rate is only a scale.", "PBEsol": "9.1e9, 2.4e10, 7.6e10, 1.4e11", "r²SCAN+rVV10": "8.4e9, 2.3e10, 7.3e10, 1.4e11", "RPBE": "2.2e10, 5.0e10, 1.3e11, 2.1e11", "fastest_over_slowest": "2.6, 2.2, 1.7, 1.5"}, "hopping along the step's foot": {"prefactor": "2.4e12, 2.4e12, 2.4e12, 2.4e12 (from vibrations of 2.1, 2.7 and 3.1 THz at the site, and 2.1 and 3.4 THz across the saddle)", "PBEsol": "8.4e4, 2.6e6, 1.3e8, 1.2e9", "r²SCAN+rVV10": "5.6e5, 1.2e7, 4.0e8, 2.8e9", "RPBE": "5.6e6, 7.6e7, 1.5e9, 7.6e9", "fastest_over_slowest": "67, 29, 11, 6.4"}, "descending by a hop": {"prefactor": "1.3e12, 1.3e12, 1.3e12, 1.3e12 (from vibrations of 1.6, 1.7 and 3.5 THz at the site, and 2.1 and 3.5 THz across the saddle)", "PBEsol": "1.8e5, 4.3e6, 1.6e8, 1.2e9", "r²SCAN+rVV10": "4.1e4, 1.3e6, 6.9e7, 6.2e8", "RPBE": "2.4e7, 2.1e8, 2.6e9, 1.0e10", "fastest_over_slowest": "5.9e2, 1.6e2, 38, 17"}, "descending by exchange": {"prefactor": "1.3e12, 1.3e12, 1.3e12, 1.3e12 (assumed to be that for hopping on the terrace, so these rates may be tenfold off or more)", "PBEsol": "1.8e3, 1.1e5, 1.2e7, 1.5e8", "r²SCAN+rVV10": "7.2e3, 3.3e5, 2.5e7, 2.8e8", "RPBE": "7.2e3, 3.3e5, 2.5e7, 2.8e8", "fastest_over_slowest": "3.9, 3, 2.2, 1.8"}}, "sites_and_saddles_in_PBEsol": {"terrace site": {"nearest_neighbours_A": "2 Pd at 2.63, 1 Pd at 2.64", "distance_beyond_the_edge's_row_A": -3.87, "height_over_the_edge's_row_A": 2.15, "most_displaced_atom_of_the_slab": "Pd, by 0.08 Å", "adatom's_Bader_charge_e": -0.1, "adatom's_Hirshfeld_moment_muB": 0.0, "change_in_the_work_function_eV": -0.15, "atoms_around_the_adatom_A": "Au 0.00 0.00 0.00; Pd -1.42 0.38 -2.18; Pd 1.42 0.38 -2.18; Pd 0.00 -2.00 -1.72; Pd 0.00 2.65 -2.59; Pd 2.74 -1.93 -1.72; Pd -2.74 -1.93 -1.72"}, "saddle on the terrace": {"energy_over_the_terrace_site_eV": 0.127, "nearest_neighbours_A": "2 Pd at 2.58, 1 Pd at 3.00", "distance_beyond_the_edge's_row_A": -3.42, "height_over_the_edge's_row_A": 2.16, "most_displaced_atom_of_the_slab": "Pd, by 0.12 Å", "adatom's_Bader_charge_e": -0.11, "adatom's_Hirshfeld_moment_muB": 0.0, "change_in_the_work_function_eV": -0.13, "adatom's_rough_share_of_the_motion_along_the_path": 0.95, "atoms_around_the_adatom_A": "Au 0.00 0.00 0.00; Pd 0.79 -1.59 -1.87; Pd -0.68 0.85 -2.34; Pd -1.96 -1.45 -1.75; Pd 2.09 0.79 -2.20; Pd -0.62 -3.82 -1.43; Pd -3.39 0.82 -2.26; Pd 0.74 3.10 -2.71"}, "site at the brink": {"energy_over_the_terrace_site_eV": -0.064, "nearest_neighbours_A": "1 Pd at 2.63, 2 Pd at 2.64", "distance_beyond_the_edge's_row_A": -1.46, "height_over_the_edge's_row_A": 2.11, "most_displaced_atom_of_the_slab": "Pd, by 0.10 Å", "adatom's_Bader_charge_e": -0.12, "adatom's_Hirshfeld_moment_muB": 0.0, "change_in_the_work_function_eV": -0.11, "atoms_around_the_adatom_A": "Au 0.00 0.00 0.00; Pd 0.00 -1.95 -1.77; Pd -1.41 0.46 -2.18; Pd 1.41 0.46 -2.18; Pd 2.74 -1.85 -1.77; Pd -2.74 -1.85 -1.77; Pd 0.00 2.73 -2.59"}, "saddle of the descent by a hop": {"energy_over_the_terrace_site_eV": 0.342, "nearest_neighbours_A": "2 Pd at 2.56", "distance_beyond_the_edge's_row_A": 1.19, "height_over_the_edge's_row_A": 1.76, "most_displaced_atom_of_the_slab": "Pd, by 0.08 Å", "adatom's_Bader_charge_e": -0.14, "adatom's_Hirshfeld_moment_muB": 0.0, "change_in_the_work_function_eV": 0.01, "adatom's_rough_share_of_the_motion_along_the_path": 0.99, "atoms_around_the_adatom_A": "Au 0.00 0.00 0.00; Pd -1.44 0.80 -1.96; Pd 1.44 0.80 -1.96; Pd 0.00 3.08 -2.34; Pd -1.37 -1.31 -3.63; Pd 1.37 -1.31 -3.63"}, "saddle of the descent by exchange": {"energy_over_the_terrace_site_eV": 0.459, "nearest_neighbours_A": "1 Pd at 2.55, 1 Pd at 2.58, 1 Pd at 2.77, 1 Pd at 2.78", "distance_beyond_the_edge's_row_A": -0.61, "height_over_the_edge's_row_A": 1.52, "most_displaced_atom_of_the_slab": "Pd, by 1.28 Å, with its neighbours 1 Pd at 2.48, 1 Pd at 2.52, 1 Au at 2.55, 1 Pd at 2.72, 1 Pd at 2.84 Å", "adatom's_Bader_charge_e": -0.16, "adatom's_Hirshfeld_moment_muB": 0.0, "change_in_the_work_function_eV": -0.01, "adatom's_rough_share_of_the_motion_along_the_path": 0.33, "atoms_around_the_adatom_A": "Au 0.00 0.00 0.00; Pd 1.10 -1.95 -1.23; Pd -1.04 1.49 -1.83; Pd 1.75 1.31 -1.70; Pd -2.30 -0.84 -1.30; Pd 3.37 -0.84 -1.30; Pd -0.92 -0.71 -3.55; Pd 1.76 -0.71 -3.57"}, "site at the step's foot": {"energy_over_the_terrace_site_eV": -0.8, "nearest_neighbours_A": "2 Pd at 2.68, 2 Pd at 2.72, 1 Pd at 2.74", "distance_beyond_the_edge's_row_A": 2.35, "height_over_the_edge's_row_A": 0.04, "most_displaced_atom_of_the_slab": "Pd, by 0.11 Å", "adatom's_Bader_charge_e": -0.13, "adatom's_Hirshfeld_moment_muB": 0.0, "change_in_the_work_function_eV": 0.01, "atoms_around_the_adatom_A": "Au 0.00 0.00 0.00; Pd -1.43 0.18 -2.25; Pd 1.43 0.18 -2.25; Pd -1.39 2.29 -0.46; Pd 1.39 2.29 -0.46; Pd 0.00 -2.13 -1.71; Pd 0.00 2.51 -2.77; Pd 2.74 -2.14 -1.76; Pd -2.74 -2.14 -1.76"}, "saddle along the step's foot": {"energy_over_the_terrace_site_eV": -0.359, "nearest_neighbours_A": "1 Pd at 2.56, 1 Pd at 2.74, 1 Pd at 2.78, 1 Pd at 2.79", "distance_beyond_the_edge's_row_A": 2.85, "height_over_the_edge's_row_A": 0.03, "most_displaced_atom_of_the_slab": "Pd, by 0.22 Å", "adatom's_Bader_charge_e": -0.12, "adatom's_Hirshfeld_moment_muB": 0.0, "change_in_the_work_function_eV": -0.01, "adatom's_rough_share_of_the_motion_along_the_path": 0.93, "atoms_around_the_adatom_A": "Au 0.00 0.00 0.00; Pd -0.01 0.70 -2.47; Pd -0.01 2.68 -0.55; Pd 1.36 -1.65 -1.78; Pd -1.37 -1.65 -1.78; Pd 2.74 0.66 -2.24; Pd -2.76 0.66 -2.25; Pd 2.73 2.74 -0.57; Pd -2.74 2.74 -0.57; Pd -0.01 -3.96 -1.39"}}, "clean_surface": {"work_function_eV": {"PBEsol": 5.22, "r²SCAN+rVV10": 5.1, "RPBE": 4.89}, "largest_Hirshfeld_moment_of_an_atom_muB": {"PBEsol": 0.0, "r²SCAN+rVV10": 0.48, "RPBE": 0.37}}, "free_atom": {"moment_muB": {"PBEsol": 1.0, "r²SCAN+rVV10": 1.0, "RPBE": 1.0}}, "notes_on_the_results": {"doubts": ["The clean slab is magnetic in r²SCAN+rVV10 (up to 0.48 μB on an atom) and RPBE (up to 0.37 μB on an atom), but not in PBEsol. That magnetism may be an error of the functional, which its values then carry."]}, "run_times": ["r²SCAN+rVV10 relaxation of a bulk metal in the DFT code (1 atoms): 9 s on 8 vCPUs (AMD EPYC).", "r²SCAN+rVV10 relaxation of a clean slab (80 atoms): 2,208 s on 16 vCPUs (AMD EPYC).", "PBEsol relaxation of a bulk metal in the DFT code (1 atoms): 7 s on 8 vCPUs (AMD EPYC).", "PBEsol relaxation of a clean slab, 2 runs (80 atoms): 190 to 697 s each on 16 vCPUs (Intel Xeon).", "search for sites and paths on the learned potential PET-MAD-S v1.6.0 (81 atoms): 225 s on 8 vCPUs (Intel Xeon).", "PBEsol single points that steer the search in the DFT code, 5 runs (81 atoms): 11 to 16 s each on one H100.", "search for sites and paths on the learned potential PET-MAD-S v1.6.0, corrected to the DFT points so far, 3 runs (81 atoms): 212 to 478 s each on 8 vCPUs (AMD EPYC).", "PBEsol points that settle a minimum, and its search for lower states, in the DFT code, 3 runs (81 atoms): 37 to 51 s each on one H100.", "PBEsol points that settle a saddle, and its search for lower states, in the DFT code, 4 runs (81 atoms): 35 to 45 s each on one H100.", "PBEsol single point of a clean slab, with the search for lower states, in the DFT code (80 atoms): 1,566 s on 16 vCPUs (Intel Xeon).", "PBEsol states of a free atom in the DFT code (1 atoms): 10 s on 8 vCPUs (AMD EPYC).", "PBEsol single points for the adatom's vibrations in the DFT code, 6 runs (81 atoms): 19 to 24 s each on one H100.", "r²SCAN+rVV10 single point of a clean slab, with the search for lower states, in the DFT code (80 atoms): 817 s on 16 vCPUs (Intel Xeon 6975P-C).", "r²SCAN+rVV10 states of a free atom in the DFT code (1 atoms): 21 s on 8 vCPUs (AMD EPYC).", "r²SCAN+rVV10 points that settle a minimum, and its search for lower states, in the DFT code, 3 runs (81 atoms): 36 to 40 s each on one H100.", "r²SCAN+rVV10 points that settle a saddle, and its search for lower states, in the DFT code, 4 runs (81 atoms): 53 to 83 s each on one H100.", "RPBE relaxation of a bulk metal in the DFT code (1 atoms): 12 s on 8 vCPUs (AMD EPYC).", "RPBE relaxation of a clean slab, 2 runs (80 atoms): 157 to 721 s each on 16 vCPUs (AMD EPYC 9755).", "RPBE single point of a clean slab, with the search for lower states, in the DFT code (80 atoms): 716 s on 16 vCPUs (AMD EPYC 9755).", "RPBE states of a free atom in the DFT code (1 atoms): 9 s on 8 vCPUs (AMD EPYC).", "RPBE points that settle a minimum, and its search for lower states, in the DFT code, 3 runs (81 atoms): 34 to 49 s each on one H100.", "RPBE points that settle a saddle, and its search for lower states, in the DFT code, 4 runs (81 atoms): 37 to 58 s each on one H100."]}